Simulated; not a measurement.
{"formula": "BaNi4As3", "space_group": "P4/mmm", "property": "optical response and colour of a metal", "method": {"name": "r²SCAN", "program": "dft", "known_error": "In our tests on 21 metals, its reflectance near 633 nm missed the measured one by 4 percentage points in the median, but by 19 to 28 in copper, TiN and AuAl₂, and in an earlier test by 38 in VN."}, "notes": ["The spectrum is that of independent particles, without local fields or spin–orbit coupling. The free electrons' damping isn't calculated, but taken as 0.1 eV. The transitions between bands are smeared by 0.1 eV, and their lifetimes, which would smooth peaks and dips, are left out.", "A reflectance is a flat surface's at normal incidence, and the colour is that of its mirror reflection in daylight. They and ε are means over polarisations. The film is free-standing and has that mean ε, and the sunlight is AM1.5G. The sphere is far smaller than the wavelength, and a value for a range is a mean over photon energy.", "The lowest plasmon is taken as the first energy at which ε₁ rises through zero with an ε₂ under 2, or under 5 if that zero is sharp. The strongest peak of energy loss can lie far higher. Over 8 eV ε₁ often grazes zero, so the plasmon can be many eV wide, and another zero could have counted. Its energy hasn't been tested against measurement."], "values": {"unscreened_plasma_energy_of_free_electrons_eV": 4.1, "least_unscreened_plasma_energy_over_polarisations_eV": 1.73, "polarisation_of_plasmon_and_onset": "across c", "lowest_plasmon_eV": 13.36, "interband_onset_eV": null, "reflectance_percent": {"450 nm": 34, "550 nm": 51, "633 nm": 59, "650 nm": 59}, "permittivity_at_633_nm": {"ε1": -6.4, "ε2": 12}, "interband_ε2": {"0.5 eV": 62, "0.75 eV": 34, "1 eV": 24, "1.25 eV": 20, "1.5 eV": 21, "2 eV": 11, "3 eV": 6.5, "5 eV": 6.4}, "plasmonic_quality_−ε1/ε2_at_633_nm": 0.54, "colour_CIELAB": {"L*": 76, "a*": 1, "b*": 18, "C*": 18}, "sunlight_absorbed_by_an_opaque_piece_percent": 43, "daylight_through_a_10_nm_film_percent": 43, "width_of_hyperbolic_range_eV": 0.08, "absorption_of_a_small_sphere_in_water_um2_per_um3": {"400 to 700 nm": 27, "700 to 1350 nm": 6.5}, "mean_interband_ε2_from_800_to_2500_nm": 29}, "structure": {"cell": {"a": 3.882, "c": 9.256}, "sites": [["Ba", "1a", 0, 0, 0], ["Ni", "4i", 0, 0.5, 0.3541], ["As", "1b", 0, 0, 0.5], ["As", "2h", 0.5, 0.5, 0.2148]], "relaxed_in": "r²SCAN", "starting_structure": "a calculated one from the Alexandria database"}, "ground_state": {"method": "r²SCAN", "program": "dft", "energy_above_hull_meV_per_atom": 53, "magnetic_order": "none"}, "notes_on_the_results": {"notes": ["The free electrons' plasma energy is 4.10 eV (4.9 across c and 1.7 along c). The plasmon is given for light polarised across c, where the crystal conducts best. That polarisation's ε₁ first rises through zero at 3.34 eV, but with an ε₂ of 5.8 that is too damped to count as a plasmon. The lowest zero that is sharp, or has little loss, is the plasmon at 13.36 eV.", "Up to 8 eV, the mean ε₂ of the transitions between bands has a local peak of 9.4 at 4.4 eV. For light polarised across c, the ε₂ of the transitions between bands is already over 1 at 0.3 eV, the lowest energy that is looked at, so no onset is given. A clear window, in which it stays under 1 just above the plasmon, is looked for only where the plasmon lies under 5 eV.", "At 633 nm, depending on the polarisation, it reflects 58% across c and 61% along c, a contrast of 3 points.", "Between 0.5 and 5 eV, a small sphere of it in water absorbs with its most prominent peak at 3.32 eV, where its cross-section for each volume is 35 μm² per μm³ and ε is −0.12 + 5.9i for the polarisation that absorbs most. By 5 eV that cross-section has risen further, to 76. The sphere's plasmon needs ε₁ near −3.5 and a small ε₂.", "From 0.32 eV to 0.40 eV the crystal is hyperbolic: ε₁ is negative for one polarisation and positive for another, and in both larger in size than ε₂. The loss matters least at 0.36 eV, where ε is −142 + 118i across c and 51 + 44i along c. Its lower end is set by the positive ε₁, and just beyond it ε is 39 + 41i along c. Its upper end is set by the positive ε₁, and just beyond it ε is 55 + 56i along c."]}, "run_times": {"this_property": ["r²SCAN single point with independent-particle optics (8 atoms, 432 k-points, 134 bands, k·p interpolation between the k-points): 86 s on 4 vCPUs (AMD EPYC)."]}}